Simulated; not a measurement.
{"material": "amorphous Zr₆₉Y₃₁ oxide", "nominal_atomic_percent": {"O": 64.85, "Y": 10.9, "Zr": 24.25}, "how_its_cells_were_made": "The learned potential PET-MAD-S 1.6 cooled 6 melts of about 99 atoms (starting temperature 4000 to 4400 K) at 88 to 790 K/ps, with its pressure corrected to DFT's, to 45% of their starting temperature, and then to 300 K in a few ps. VASP, in r²SCAN+rVV10 without spin, then relaxed each glass's atoms and volume at 0 K. Springs kept the hot anions from pairing. So fast a quench leaves more disorder than a real glass has, and the composition may really crystallise or unmix.", "remarks": ["Some of these results are doubtful; see the notes after them."], "cell": "Number 5 of 5. One cell's values scatter about the glass's.", "atoms_in_the_cell": {"O": 63, "Y": 10, "Zr": 24}, "structure": {"method": "A learned potential's quench, last relaxed in r²SCAN+rVV10 by our DFT code.", "cubic_cell_side_angstrom": 10.77, "positions_angstrom": {"O": [[8.64, 4.48, 7.84], [9.32, 9.14, 2.94], [3.0, 2.37, 6.34], [8.16, 4.91, 1.74], [5.41, 3.86, 2.11], [8.64, 4.15, 4.68], [1.82, 7.97, 5.11], [6.59, 10.08, 3.23], [7.02, 1.99, 1.36], [8.8, 8.76, 8.32], [0.75, 3.91, 8.64], [10.27, 8.8, 5.9], [5.08, 7.71, 5.75], [2.66, 6.57, 7.39], [8.23, 10.41, 0.3], [9.78, 2.67, 2.59], [0.87, 1.4, 9.31], [1.2, 8.32, 2.37], [1.69, 0.01, 3.22], [2.81, 1.02, 1.19], [5.49, 5.49, 10.28], [7.61, 1.79, 4.0], [1.0, 3.21, 0.72], [9.59, 5.44, 10.25], [8.99, 0.83, 8.76], [6.4, 2.77, 8.92], [3.84, 9.1, 3.49], [7.52, 6.8, 9.1], [4.51, 9.07, 0.92], [5.29, 0.82, 10.66], [3.65, 3.41, 0.41], [5.36, 6.54, 3.07], [4.58, 1.43, 3.42], [3.37, 4.01, 8.46], [8.88, 2.92, 10.27], [2.9, 9.41, 7.58], [6.5, 10.05, 9.11], [7.24, 10.05, 6.07], [10.58, 0.32, 1.26], [1.87, 10.6, 5.59], [3.16, 5.24, 4.89], [10.66, 6.38, 7.05], [8.74, 2.29, 6.49], [2.98, 5.99, 10.21], [9.54, 8.08, 0.0], [6.18, 4.22, 4.56], [0.3, 4.51, 5.19], [5.99, 2.18, 6.25], [0.62, 7.66, 9.1], [4.42, 0.05, 5.66], [0.33, 1.89, 6.7], [5.05, 7.91, 8.66], [2.84, 6.25, 1.96], [7.6, 6.34, 6.01], [7.07, 7.85, 1.22], [0.43, 10.05, 7.92], [0.13, 5.73, 1.74], [2.03, 9.31, 10.67], [5.44, 4.8, 7.11], [3.46, 1.3, 8.73], [10.0, 0.49, 4.45], [1.38, 2.47, 3.91], [10.16, 6.93, 3.96]], "Y": [[9.27, 10.59, 6.75], [6.8, 8.14, 7.18], [1.52, 6.18, 3.61], [9.1, 7.18, 1.98], [1.86, 4.58, 6.75], [4.23, 9.84, 9.54], [1.36, 7.09, 0.35], [8.57, 0.35, 2.44], [10.49, 10.12, 10.03], [7.41, 4.66, 9.81]], "Zr": [[1.1, 8.18, 7.21], [0.2, 9.33, 4.06], [0.97, 1.64, 2.05], [4.2, 6.09, 8.64], [7.26, 1.17, 10.09], [7.26, 3.52, 2.93], [10.12, 2.56, 4.83], [3.54, 9.0, 5.55], [9.85, 2.68, 8.32], [6.23, 0.54, 4.87], [9.5, 5.93, 5.46], [2.14, 2.92, 9.81], [1.85, 0.65, 7.5], [5.03, 5.79, 4.94], [9.95, 4.11, 0.99], [2.65, 9.68, 1.79], [4.29, 5.25, 1.08], [7.28, 3.82, 6.32], [2.91, 1.29, 4.6], [7.53, 8.66, 10.18], [4.7, 2.66, 7.73], [4.75, 1.97, 1.42], [5.59, 8.49, 2.5], [9.57, 6.76, 8.8]]}}, "density": {"method": "The volume that VASP's r²SCAN+rVV10 gave after the learned potential's quench.", "known_error": "It was 4% from the measured density (root mean square) in 45 oxide glasses and dense films.", "g_per_cm3": 5.43}, "thermal_conductivity": {"method": "Calculated by the harmonic theory of Allen and Feldman, in r²SCAN+rVV10 without spin, by our plane-wave PAW DFT code. That relaxed the cell's atoms again at its volume, to 0.003 eV/Å, and found its force constants by perturbation theory, at 500 eV and Γ. They were interpolated to 4×4×4 wavevectors, with the long-ranged forces of the Born charges. A mode's diffusivity sums its couplings to the others by the heat flux, and we gave that sum's delta function a Gaussian's standard deviation of 1.1 meV, which is four spacings of the lower half of the modes. The modes have Bose–Einstein statistics, and the structure is frozen at every temperature. Anharmonicity, the long free paths of sound waves, any electrons' heat and a film's interfaces are left out.", "known_error": "It usually reads low, and it failed its check on films. For about 55 bulk oxide glasses at room temperature, it gave a median 0.8 of the measured value, and 0.65 to 1.1 for eight in ten. About a quarter of those were measured as diffusivities, which we multiplied by our own heat capacities. For 19 oxide and nitride films the median was 0.8 too, but that range was 0.5 to 1.6, and it predicted the changes between one laboratory's films no better than assuming none. In–Zn and In–Ga–Zn oxides read 0.45 to 0.75, and no oxide of Hf or Zr could be checked. Other temperatures are nearly unchecked, and the cold values can be much lower still, as Si₃N₄'s was at 100 K.", "cautions": ["Some of these results are doubtful; see the notes after them."], "at_300_k_w_per_m_k": 1.05, "along_x_y_and_z_at_300_k_w_per_m_k": [1.11, 0.948, 1.09], "by_temperature_w_per_m_k": {"100 K": 0.527, "150 K": 0.738, "200 K": 0.883, "250 K": 0.982, "300 K": 1.05, "400 K": 1.13, "500 K": 1.18, "600 K": 1.2}, "notes_on_the_results": {"cautions": ["In this cell, some interpolated modes away from Γ are imaginary, and are left out."]}}, "dielectric_response": {"method": "Perturbation theory in r²SCAN+rVV10 by our DFT code, on a shifted 2×2×2 mesh, with the ions' part from the harmonic modes at Γ. One soft mode can dominate that part in a cell.", "known_error": "These weren't themselves checked against measurements. In 356 oxide cells both constants were a median 2% above those of a method in VASP, whose static constant erred by about 25% against measured oxides. That one was 1.6 to 1.8 times too high for five of nine films with much La or Zr, and only 0.4 to 0.6 of the four highest measured constants, those of Nb₂O₅, SrTa₂O₆, LaLuO₃ and a bismuth borate.", "electronic_dielectric_constant": 4.48, "static_dielectric_constant": 22.9, "mean_born_charges_e": {"O": -2.54, "Y": 3.98, "Zr": 5.02}}, "notes_on_the_results": {"remarks": ["1 of the 6 melts showed Bragg peaks at first, and ended amorphous only when cooled again, faster.", "1 of the 6 melts ended with crystallites or stacked layers, and is left out."]}, "run_times": ["r²SCAN+rVV10 relaxation, perturbation theory with a field and Allen–Feldman sums in our DFT code (97 atoms): 471 s on 16 vCPUs (AMD EPYC)."]}